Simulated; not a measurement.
{"formula": "Ag(AsF6)2", "space_group": "P-1", "property": "lattice thermal conductivity", "of": {"temperature_K": 600}, "method": {"name": "the phonons' Boltzmann equation with three-phonon, four-phonon and isotope scattering but none by spins, and wave-like tunnelling between branches, on forces from r²SCAN+rVV10", "program": "The DFT code, phono3py 4.13 and FourPhonon 1.3, with our own scripts for the force constants", "known_error": "In our tests near 300 K, some in PBEsol, crystals that were too anharmonic for this method or had imaginary modes came out at 0.3 to 4 times the measured value."}, "notes": ["The crystal is taken as perfectly ordered, and any mixing of its elements on one kind of site, as in a solid solution, would usually lower the conductivity, and greatly if their masses differ widely.", "The forces are those of the ferromagnetic state that was calculated, at 0 K. Heat that the spins carry is left out, and so is their scattering of phonons. That scattering would lower the lattice's part, above all where the spins are disordered. In our test at 300 K, MnF₂, MnO and MnTe, and NiO and Fe₂O₃ with a U, came out at 0.7 to 1.4 times their measured conductivities, but Cr₂O₃ at 3.4 times.", "An element's sites are numbered in the order in which the structure lists them.", "Wavevectors q are in the reciprocal axes of the conventional cell.", "The remaining notes are on the crystal's structure and ground state.", "Without a U, the gap in r²SCAN+rVV10 of a compound with moments on an open d shell can be several times too narrow.", "r²SCAN+rVV10 can choose the wrong magnetic order, or give one to a crystal that really has none."], "caution": "Some of these results are doubtful; see the notes after them.", "values": {"conductivity_W_per_m_K": null}, "structure": {"cell": {"a": 4.98, "b": 5.142, "c": 8.286, "alpha": 75.84, "beta": 88.8, "gamma": 67.5}, "sites": [["Ag", "1a", 0, 0, 0], ["As", "2i", 0.2451, 0.5225, 0.7332], ["F", "2i", 0.1174, 0.271, 0.2671], ["F", "2i", 0.1862, 0.2899, 0.6383], ["F", "2i", 0.2154, 0.2889, 0.9359], ["F", "2i", 0.2946, 0.7476, 0.5606], ["F", "2i", 0.3119, 0.7319, 0.8654], ["F", "2i", 0.3842, 0.688, 0.2285]], "relaxed_in": "r²SCAN+rVV10", "starting_structure": "a guess, made by putting other elements into another crystal's structure, and relaxing or resizing it with learned potentials"}, "ground_state": {"method": "r²SCAN+rVV10", "program": "dft", "energy_above_hull_meV_per_atom": 0, "magnetic_order": "ferromagnetic", "kind_of_order_is_decided_in_this_method": false}, "notes_on_the_results": {"notes": ["The conductivity isn't settled, since at 600 K the calculated widths of its phonons are on average 16.2% of their frequencies, counting none as over 100%, and we trust this perturbation theory only up to 8%. Without four-phonon scattering, whose calculated rates are unsure once they are so high, the mean width would be 5.7%. The fitted force constants give no imaginary phonon.", "Much of the heat would pass by tunnelling between modes, which this method overestimates in a crystal of weakly bound layers, chains or molecules. The solution itself came to 0.73 W/(m K), as a mean over directions. That and the figures below may be far off, and count as no values. In our tests, crystals that were too anharmonic mostly came out at 0.4 to 0.9 times their measured conductivities, but CuI at 4 times. The force constants were fitted to the forces in 142 randomly displaced supercells, with Born charges found by perturbation theory with PBEsol+U, on the crystal as relaxed in that, with a U of 5 eV on Ag.", "By direction, the solution came to 0.68 W/(m K) along a, 0.89 along b and 0.64 along c, and its principal values are 0.54, 0.74 and 0.90. The lowest lies 34° from the normal to a and b. The lowest isn't settled, since much of it is tunnelling between modes, which this method overestimates across weakly bound layers or chains.", "The heat capacity is 3.05 MJ/(m³ K). In displacements as large as classical thermal motion's, the cubic forces are 21% of the harmonic ones. The strongest bonds set that figure, which says little of a loosely held atom. Over all the modes, most of which carry little heat, the phonons' widths are on average 16.2% of their frequencies, and would be 5.7% without four-phonon scattering. Four-phonon collisions make 39% of the scattering of those that carry the heat.", "Half of the heat is carried by phonons below 39 cm⁻¹, and nine tenths below 392, in a spectrum that reaches 775 and whose widest gap runs from 546 to 631. Half is carried by free paths of over 1.6 nm, in modes that hold 1.2% of the heat capacity. Half is carried by phonons that are faster than 1.6 km/s, and half by those that live longer than 0.98 ps. These medians follow whichever modes still carry the heat, so more scattering can raise them.", "By frequency, in steps of 50 cm⁻¹ from zero, the shares of the heat are 61, 11, 3, 3, 1, 1, 5, 4, 2 and 4%, with 4% above 500. By branch, counted from the lowest at each wavevector, the first 6 carry 22, 23, 22, 2, 1 and 1%, and the other 39 together 29%.", "These are the 8 modes with the largest shares of the heat on this mesh of 405 wavevectors, each with its number of equivalent wavevectors, its frequency, speed and lifetime, and their joint share: branch 3 at q = (0, 1/9, 0), ×2, 28 cm⁻¹, 3.4 km/s, 3.6 ps, 3.4%; branch 3 at q = (0, 0, 1/5), ×2, 25 cm⁻¹, 2.9 km/s, 2.5 ps, 1.9%; branch 3 at q = (1/9, 1/9, 0), ×2, 26 cm⁻¹, 2.9 km/s, 2.6 ps, 1.8%; branch 2 at q = (0, 1/9, 1/5), ×2, 20 cm⁻¹, 2.0 km/s, 5.1 ps, 1.7%; branch 1 at q = (0, 0, 1/5), ×2, 8 cm⁻¹, 1.6 km/s, 7.5 ps, 1.7%; branch 1 at q = (1/9, 0, 0), ×2, 14 cm⁻¹, 1.9 km/s, 5.6 ps, 1.7%; branch 2 at q = (0, 1/9, 0), ×2, 15 cm⁻¹, 1.9 km/s, 5.3 ps, 1.5%; branch 2 at q = (1/9, 0, 0), ×2, 16 cm⁻¹, 2.2 km/s, 3.4 ps, 1.5%. The modes nearest Γ also stand for the longer waves that the mesh misses, so their shares, and those of the lowest frequencies, depend on the mesh. The four-phonon rates are sampled at random, so the lifetime and share of a mode that is scattered mostly that way can be far off.", "It would be 33% higher without four-phonon scattering, the same with one isotope of each element, and the same by relaxation times. Tunnelling between modes gives 69% of it, or 0.50 W/(m K), which is left out of the shares of the heat above. Our own correction for the longest sound waves, which phono3py's mesh samples poorly, gives 4% of the conductivity. In grains of 100 nm, whose walls scatter every phonon, it is 0.72 W/(m K), or 99% as much. That includes 0.50 W/(m K) of tunnelling, which was calculated again with the walls' scattering added to the modes' widths. Of the heat in those grains, tunnelling aside, half is carried below 40 cm⁻¹ and nine tenths below 396, and the lowest three branches carry 65%. Tunnelling isn't calculated again for the mean values without four-phonon scattering and with one isotope of each element, but is held at 0.50 W/(m K).", "By the fitted force constants, the lowest optical mode at Γ is 63 cm⁻¹, moving the atoms mostly along b, with 68% of its kinetic energy on F (19% on F1 and 15% on F4) and 32% on As; and the lowest mode of the waves that double the cell, at q = (0, 0, 1/2), is 18 cm⁻¹, moving the atoms mostly along b, with 45% of its kinetic energy on F, 28% on As and 27% on Ag. Under 40 cm⁻¹ the fit can be off by tens of cm⁻¹, and can hide a weak instability. A mode can be low because its atoms are heavy, so these shares needn't show which atom is held most loosely.", "At 600 K its phonons are strongly damped. Heat then also shifts their frequencies, which is left out, and can change the value by a third or more.", "A separate calculation of its harmonic spectrum, by frozen waves, found no imaginary mode at its own wavevectors.", "The remaining notes are on the crystal's structure and ground state.", "The magnetic order is undecided, since the lowest states are too close to rank with confidence."]}, "run_times": {"this_property": ["Drawing of randomly displaced supercells: 3 s on 4 vCPUs (Intel Xeon).", "r²SCAN+rVV10 single point, 146 runs (spin-polarised): from 9 s (45 atoms, 2×2×2 k-mesh) to 76 s (75 atoms, 3×3×3 k-mesh) on 16 vCPUs (AMD EPYC), summing to 50 min.", "PBEsol+U single point, 4 runs (15 atoms, spin-polarised): from 9 s (24 k-points, light settings) to 15 s (60 k-points) on 4 vCPUs (AMD EPYC), summing to 51 s.", "PBEsol+U search for the lowest filling of the orbitals, 2 runs (15 atoms, spin-polarised, light settings): 7 s (12 k-points) and 10 s (18 k-points) on 4 vCPUs (AMD EPYC).", "PBEsol+U relaxation, 3 runs (15 atoms, spin-polarised): from 11 s (48 k-points, 2 steps) to 38 s (60 k-points, 15 steps) on 16 vCPUs (AMD EPYC), summing to 67 s.", "PBEsol+U single point with band energies, 2 runs (15 atoms, 168 k-points, spin-polarised): 25 s (bands at 82 k-points) and 39 s (bands at 172 k-points) on 16 vCPUs (AMD EPYC).", "PBEsol+U DFPT permittivity and Born charges with their ground state (15 atoms, 108 k-points, further k-points of its own for the field's response, spin-polarised): 77 s on 16 vCPUs (AMD EPYC).", "phono3py and FourPhonon, phonon Boltzmann transport with three-phonon scattering and randomly sampled four-phonon processes, after a fit of force constants to given forces (15 atoms, 405 three-phonon q-points): 11 min on 16 vCPUs (AMD EPYC).", "Together these used 17 vCPU-hours."]}}